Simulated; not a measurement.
{"formula": "Sr3Au4Sn7", "space_group": "C2/m", "property": "orbital make-up of the electronic states", "method": {"name": "r²SCAN, with Löwdin's projections of the states", "program": "our DFT code", "known_error": "In our tests on 61 crystals, our DFT code and VASP agreed within 0.05 eV on a centre and 1 point on a share nine times in ten, but another choice of orbitals often changes a share by 10 to 60% of itself, and typically moves a centre by 0.1 eV, or by 0.3 for an early metal's d and 0.7 for a metal's p."}, "notes": ["Our DFT code projects the states on free atoms' orbitals, made orthogonal by Löwdin's method, and our own script averages over energy, so counts and shares are approximate.", "A shell's centre is the mean energy of the middle 80% of its filled states, over all its element's atoms, and its marks are the means around their 10% and 90% points. Its count includes its share of the bonds, so a formally empty shell has one too.", "Energies are from the Fermi level, and states are counted down to −12 eV, or −17 for Sn 5s and Sn 5p. A shell may have gaps between its marks, so its centre is a mean and needn't be a level. Weight in a distant band can pull a mark far out, and the centre too.", "Densities of states are of both spins, and are converged to about 5%, except beside narrow peaks and in dips. Those at the Fermi level are averaged over about 0.1 eV, so beside a steep edge they take in its tail.", "The rest of the states lies in shells that aren't named, such as most elements' outer s, or in no orbital, as between the atoms. Most metals' empty p shells aren't projected on, so their neighbours' counts and shares take in part of that weight.", "The empty d shell of Sr is projected on for the shares, and not for the counts.", "The d shell of Sr is wide enough to take in part of the neighbours' states, so its weight at the Fermi level can be too high.", "These states are calculated without spin–orbit coupling, which would split Au 5d and Sn 5p.", "The remaining notes are on the crystal's structure and ground state.", "r²SCAN puts grey tin, the reference for Sn, about 0.1 eV per atom too far below white tin, the metal (against the real difference in Mehl et al., arXiv:2010.07168). So a metal's formation energy can be about 0.1 eV too high for each Sn atom, as our fit to measured intermetallics also finds, with a wide scatter. That changes its energy above the hull only where elemental Sn is a competing phase."], "structure": {"cell": {"a": 17.75, "b": 4.609, "c": 10.755, "beta": 125.09}, "sites": [["Sr", "2a", 0, 0, 0], ["Sr", "4i", 0.3177, 0, 0.3142], ["Au", "4i", 0.1311, 0, 0.8618], ["Au", "4i", 0.348, 0, 0.7326], ["Sn", "2c", 0, 0, 0.5], ["Sn", "4i", 0.1685, 0, 0.4356], ["Sn", "4i", 0.3181, 0, 0.9556], ["Sn", "4i", 0.503, 0, 0.7264]], "relaxed_in": "r²SCAN", "starting_structure": "a calculated one from the Alexandria database"}, "values": {"filled_shells": {"Au 5d": {"electrons_per_atom": 9.7, "centre_eV": -5.01, "lower_mark_eV": -5.9, "upper_mark_eV": -3.8}, "Sn 5s": {"electrons_per_atom": 1.7, "centre_eV": -7.14, "lower_mark_eV": -9.7, "upper_mark_eV": -2.1}, "Sn 5p": {"electrons_per_atom": 2.9, "centre_eV": -2.94, "lower_mark_eV": -6.9, "upper_mark_eV": -0.6}}, "states_at_the_fermi_level_per_eV_per_atom": 0.36, "mean_states_per_eV_per_atom_in_ranges_from_the_fermi_level": {"−1.5 to 0 eV": 0.44, "−0.3 to 0 eV": 0.39, "0 to 0.3 eV": 0.34, "0 to 1.5 eV": 0.34}, "shares_at_the_fermi_level_percent": {"Sn 5p": 54, "Sr 4d": 18, "Sn 5s": 10, "Au 5d": 7, "the rest": 11}, "states_at_the_fermi_level_per_eV_per_atom_of_its_element": {"Sr 4d": 0.31, "Au 5d": 0.084, "Sn 5s": 0.071, "Sn 5p": 0.38}}, "ground_state": {"method": "r²SCAN", "program": "our DFT code", "energy_above_hull_meV_per_atom": 27, "magnetic_order": "none"}, "notes_on_the_results": {"notes": ["Within 1.5 eV of the Fermi level the density of states, per eV and atom and averaged over about 0.1 eV, is highest (0.50) at −0.90 eV. Within 1.5 eV of the Fermi level it is lowest (0.30) at +0.40 eV."]}, "run_times": {"this_property": ["Our DFT code, r²SCAN single point with density of states, 2 runs (14 atoms, 9×9×9 k-mesh, 16×16×16 k-mesh for the density of states): 4.3 to 4.9 min each on 16 vCPUs (AMD EPYC).", "Of these, the runs added for the analysis of the shells (methods run: r²SCAN) used 78 vCPU-minutes.", "Of these, the runs added for the analysis of the Fermi level (methods run: r²SCAN) used 69 vCPU-minutes.", "A calculation may also rest on runs that weren't added for it."]}}